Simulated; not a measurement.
{"formula": "Ru2Ge3", "space_group": "Pbcn", "property": "Seebeck coefficient against doping and temperature", "of": {"carriers": "holes"}, "method": {"name": "Boltzmann equation at a constant relaxation time, on r²SCAN's bands with spin–orbit coupling", "program": "The DFT code and BoltzTraP2 26.3.1", "known_error": "In our tests on 18 doped crystals with gaps under 1 eV in r²SCAN, it missed 76 measured coefficients by 24 μV/K in the median, and nine in ten by under 100. Our checks add no k-points between the lines that a note describes, so a value can occasionally be off by several times what they show, above all where many bands cross near an edge, as in a supercell."}, "notes": ["In an intermetallic compound of a transition metal, HSE06 can make the gap far too wide.", "The undoped values hang on the gap, and the coefficient above all on the assumption that electrons and holes have the same relaxation time. At 300 K they hold only for a perfect crystal, since a real one's defects can outnumber so few carriers.", "Each mass is that of one parabolic band with as many holes and the same conductivity or Seebeck coefficient. Those are of the holes alone, and count the undoped crystal's own among them.", "The values without an axis are for grains of all orientations side by side.", "While one sign of carrier conducts, the coefficient depends on how the relaxation time changes with energy, and not on its length. The second set of values has scattering in proportion to the density of states, which in doped crystals missed measurements by more, nearly always falling short, and sometimes had the wrong sign.", "The highest power factor is sought among the dopings of 10¹⁷ to 10²¹ per cm³ that give the coefficient the carriers' own sign, and leave the Fermi level within 0.5 eV of the gap.", "Doping only moves the Fermi level in the static crystal's bands, which is crude at 10²¹ per cm³. Phonon drag and polarons are left out, and whether the crystal can be so doped or so heated isn't calculated.", "The remaining notes are on the crystal's structure and ground state.", "In an intermetallic compound, boride, carbide or silicide of a transition metal, the gap in r²SCAN can be too wide as well as too narrow."], "caution": "Some of these results are doubtful; see the notes after them.", "values": {"net_doping_per_cm3": [1e+18, 1e+19, 1e+20, 1e+21], "seebeck_coefficient_microvolt_per_K": {"300 K": [334, 153, 44, 32], "600 K": [394, 236, 88, 46], "900 K": [238, 267, 145, 71]}, "seebeck_coefficient_with_scattering_by_density_of_states_microvolt_per_K": {"300 K": [285, 110, 14, -123], "600 K": [359, 181, 34, -90], "900 K": [289, 227, 74, -53]}, "seebeck_coefficient_by_axis_microvolt_per_K": {"a": {"300 K": [335, 153, 42, null], "600 K": [394, 236, 88, null], "900 K": [239, 269, 149, null]}, "b": {"300 K": [334, 153, 45, 1], "600 K": [414, 237, 87, 18], "900 K": [337, 288, 140, 47]}, "c": {"300 K": [335, 153, 42, 83], "600 K": [328, 235, 89, 91], "900 K": [11, 202, 156, 108]}}, "conductivity_over_relaxation_time_1e18_per_ohm_m_s": {"300 K": [0.11, 1.0, 8.3, 21], "600 K": [0.11, 0.93, 7.3, 19], "900 K": [0.42, 0.83, 5.1, 16]}, "conductivity_over_relaxation_time_by_axis_1e18_per_ohm_m_s": {"a": {"300 K": [0.078, 0.76, 6.0, null], "600 K": [0.082, 0.69, 5.3, null], "900 K": [0.31, 0.61, 3.8, 13]}, "b": {"300 K": [0.19, 1.8, 15, 33], "600 K": [0.19, 1.6, 13, 30], "900 K": [0.66, 1.4, 9.0, 26]}, "c": {"300 K": [0.053, 0.52, 4.1, 13], "600 K": [0.059, 0.47, 3.6, 12], "900 K": [0.29, 0.45, 2.6, 9.8]}}, "undoped_seebeck_coefficient_microvolt_per_K": {"300 K": 673, "600 K": 344, "900 K": 224}, "undoped_seebeck_coefficient_with_scattering_by_density_of_states_microvolt_per_K": {"300 K": 881, "600 K": 441, "900 K": 297}, "undoped_seebeck_coefficient_by_axis_microvolt_per_K": {"a": {"300 K": 695, "600 K": 346, "900 K": 224}, "b": {"300 K": 901, "600 K": 482, "900 K": 341}, "c": {"300 K": 137, "600 K": 31, "900 K": -28}}, "undoped_conductivity_over_relaxation_time_1e18_per_ohm_m_s": {"300 K": 0.0001, "600 K": 0.045, "900 K": 0.39}, "undoped_conductivity_over_relaxation_time_by_axis_1e18_per_ohm_m_s": {"a": {"300 K": 7.5e-05, "600 K": 0.033, "900 K": 0.29}, "b": {"300 K": 0.00016, "600 K": 0.071, "900 K": 0.6}, "c": {"300 K": 7.2e-05, "600 K": 0.031, "900 K": 0.28}}, "undoped_carriers_of_each_sign_per_cm3": {"300 K": 850000000000000.0, "600 K": 4.1e+17, "900 K": 4.8e+18}, "fermi_level_below_the_valence_band_top_eV": {"300 K": [-0.03, 0.05, 0.23, 0.49], "600 K": [-0.12, 0.0, 0.21, 0.44], "900 K": [-0.13, -0.06, 0.14, 0.38]}, "conductivity_mass_in_electron_masses": {"300 K": [0.27, 0.27, 0.34, 1.3], "600 K": [0.29, 0.3, 0.38, 1.5], "900 K": [0.41, 0.42, 0.55, 1.7]}, "seebeck_mass_in_electron_masses": {"300 K": [0.29, 0.29, 0.32, 1.1], "600 K": [0.3, 0.3, 0.33, 0.78], "900 K": [0.36, 0.36, 0.42, 0.81]}, "highest_power_factor_over_relaxation_time_1e10_W_per_m_K2_s": {"300 K": 2.4, "600 K": 6.5, "900 K": 11}, "doping_at_that_power_factor_per_cm3": {"300 K": 1e+19, "600 K": 4e+19, "900 K": 9e+19}, "seebeck_coefficient_at_that_power_factor_microvolt_per_K": {"300 K": 131, "600 K": 142, "900 K": 149}, "gap_of_these_bands_eV": 0.53}, "structure": {"cell": {"a": 11.462, "b": 9.248, "c": 5.726}, "sites": [["Ru", "4c", 0, 0.0434, 0.25], ["Ru", "4c", 0, 0.5741, 0.25], ["Ru", "8d", 0.2462, 0.1877, 0.2414], ["Ge", "8d", 0.074, 0.2158, 0.9591], ["Ge", "8d", 0.1344, 0.3989, 0.4025], ["Ge", "8d", 0.1749, 0.0666, 0.5878]], "relaxed_in": "r²SCAN", "starting_structure": "a calculated one from the Materials Project"}, "ground_state": {"method": "r²SCAN", "program": "dft", "energy_above_hull_meV_per_atom": 0, "magnetic_order": "none"}, "notes_on_the_results": {"notes": ["The undoped crystal's own electrons and holes change the coefficient by 10 μV/K or more up to 10¹⁸ per cm³ at 600 K and up to 10¹⁹ at 900 K, and the second set's often at heavier doping and lower temperature too. Those values hang on the gap, and on giving electrons and holes the same relaxation time. In the DFT code and without spin–orbit coupling, HSE06 gives these bands a gap of 0.87 eV.", "The bands have a gap of 0.53 eV, against a gap of 0.53 eV without spin–orbit coupling.", "Within 0.3 eV of their top, the valence bands have maxima at Γ (one valley).", "The sums count the calculated bands' states within 1.2 eV of the band edges, with BoltzTraP2's limit on the Fermi function's argument (fd._FD_XMAX) set to 60. For the second set, our script finds the mean squared velocity at each energy in bins of 0.005 meV, on up to eight randomly shifted k-meshes.", "BoltzTraP2 interpolated the bands from 193 k-points that symmetry leaves distinct, and misses further points near the edges by about 4 meV. The crystal's lattice planes lie up to 11.5 Å apart, so each k-point near a band edge was put on a line of 12 across the zone, at right angles to those planes. As a check, the sums were repeated with lines of half as many, and with a Fourier series that is smoother from one line to the next, each time with other random shifts. That changes the given tables of Seebeck coefficients and conductivities by 5% or less, with a coefficient's size taken as at least 86 μV/K and at most 500. Any that it changes by over 5%, or doesn't give, is null, as is an axis's coefficient wherever its conductivity is. So is any mass or power factor that rests on one, or itself changes by over 10%, or whose best doping isn't settled."]}, "run_times": {"this_property": ["r²SCAN+SOC single point with band energies, 4 runs (40 atoms, 36 k-points): from 2.0 min (bands at 22 k-points) to 3.1 min (bands at 37 k-points) on 16 vCPUs (AMD EPYC), summing to 10 min.", "r²SCAN+SOC single point with band energies, 2 runs (40 atoms, 36 k-points): 12 min (bands at 54 k-points) and 12 min (bands at 53 k-points) on 16 vCPUs (Intel Xeon).", "BoltzTraP2, band interpolation and Boltzmann transport, 3 runs (40 atoms, 32 bands): from 15 s (124 irreducible k-points) to 18 s (193 irreducible k-points) on 4 vCPUs (AMD EPYC), summing to 49 s.", "BoltzTraP2, band interpolation and search for valleys (40 atoms, 32 bands, 92 irreducible k-points): 2 s on 4 vCPUs (AMD EPYC).", "Together these used 9.2 vCPU-hours."]}}